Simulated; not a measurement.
{"formula": "SrIn2Sn3", "space_group": "C2/c", "property": "relaxed structure and formation energy", "method": {"name": "r²SCAN", "program": "dft", "known_error": "On alloys and other crystals with few anions or none in our tests, it missed measured formation enthalpies by 0.05 eV per atom and volumes by 1.5% on average. Its competing phases and elements may have used any of our builds. Put on one zero, their energies agreed within 0.13 meV per atom in nine of ten, but about one magnetic run in fifty ended in another state."}, "notes": ["The values with spin–orbit coupling rest on a further run, with no atom moved. All the others leave it out.", "The hull is built from a list of measured and predicted phases of these elements, in the same method. Most of those were relaxed by a learned potential and then loosely by DFT, which in a few left the potential's cell as it was.", "The states at the Fermi level are averaged over about 0.1 eV.", "A label such as Sn1 counts that element's sites, in the structure's order.", "The formation energy is relative to fcc Sr (ferromagnetic in r²SCAN, unlike the real metal; the moments lower that metal by about 8 meV per Sr atom), tetragonal In and grey Sn.", "r²SCAN puts grey tin, the reference for Sn, about 0.1 eV per atom too far below white tin, the metal (against the real difference in Mehl et al., arXiv:2010.07168). So a metal's formation energy can be about 0.1 eV too high for each Sn atom, as our fit to measured intermetallics also finds, with a wide scatter. That changes its energy above the hull only where elemental Sn is a competing phase."], "caution": "Some of these results are doubtful; see the notes after them.", "structure": {"cell": {"a": 7.147, "b": 10.571, "c": 9.044, "beta": 89.74}, "sites": [["Sr", "4e", 0, 0.1358, 0.25], ["In", "8f", 0.1526, 0.1594, 0.8877], ["Sn", "4e", 0, 0.5729, 0.25], ["Sn", "8f", 0.2192, 0.3943, 0.4418]], "relaxed_in": "r²SCAN", "before_relaxation": {"source": "a calculated one from the Alexandria database", "space_group": "C2/c", "cell": {"a": 6.759, "b": 11.118, "c": 9.125, "beta": 91.35}, "sites": [["Sr", "4e", 0, 0.1307, 0.25], ["In", "8f", 0.2023, 0.1394, 0.8985], ["Sn", "4e", 0, 0.6, 0.25], ["Sn", "8f", 0.2028, 0.3923, 0.4323]]}}, "values": {"formation_energy_eV_per_atom": -0.223, "energy_above_hull_meV_per_atom": 101, "cohesive_energy_eV_per_atom": 2.95, "band_gap_eV": 0.0, "states_at_fermi_level_per_eV_per_atom": 0.47, "unenhanced_sommerfeld_coefficient_mJ_per_K2_per_mol_of_atoms": 1.12, "density_g_per_cm3": 6.55, "volume_Å3_per_atom": 28.47, "magnetic_order": "none", "formation_energy_with_spin_orbit_eV_per_atom": -0.224, "band_gap_with_spin_orbit_eV": 0.0, "states_at_fermi_level_with_spin_orbit_per_eV_per_atom": 0.47, "dimensions_of_bonding": 3, "is_polar": false, "nearest_neighbours_Å": {"Sn–Sn": 3.01, "In–In": 3.12, "Sr–Sn": 3.46}, "neighbours": {"Sr": "8 Sn at 3.46 to 3.68 Å and 6 In (2 at 3.46, 2 at 3.52 and 2 at 3.53 Å)", "In": "2 In at 3.12 and 3.32 Å, 5 Sn at 3.17 to 3.70 Å and 3 Sr (1 at 3.46, 1 at 3.52 and 1 at 3.53 Å)", "Sn1": "4 Sn (2 at 3.01 and 2 at 3.21 Å), 4 In (2 at 3.28 and 2 at 3.70 Å) and 2 Sr at 3.63 Å", "Sn2": "3 Sn (1 at 3.01, 1 at 3.21 and 1 at 3.26 Å), 3 In (1 at 3.17, 1 at 3.18 and 1 at 3.33 Å) and 3 Sr (1 at 3.46, 1 at 3.60 and 1 at 3.68 Å)"}, "lowest_mixture_of_other_formulas": [{"formula": "Sn", "share_of_atoms": 0.389}, {"formula": "SrInSn", "space_group": "P6_3/mmc", "share_of_atoms": 0.333, "formation_energy_eV_per_atom": -0.633, "structure_is_by_analogy": true}, {"formula": "SrIn4", "space_group": "I4/mmm", "share_of_atoms": 0.278, "formation_energy_eV_per_atom": -0.407, "structure_is_from": "the Materials Project"}], "energy_above_that_mixture_meV_per_atom": 101}, "notes_on_the_results": {"notes": ["DFT reaches this structure both by itself and after a learned potential has taken the relaxation's first steps. No distortion of lower symmetry was looked for, except any that an order of spins or orbitals brings, so the crystal may be unstable against one.", "The crystal's relaxation moved far from the starting structure.", "Another structure of this formula, one from Alexandria in space group C2/c too, with much the same sites, lies 7 meV per atom above the crystal.", "No moments survive from a start with parallel spins."]}, "run_times": {"relaxation_and_ground_state": ["The learned potential PET-MAD, first guess at the structure, which DFT may not use (12 atoms): 14 s on 4 vCPUs (AMD EPYC).", "r²SCAN single point, 3 runs (12 atoms): from 13 s (24 k-points, spin-polarised) to 16 s (96 k-points, light settings) on 4 vCPUs (AMD EPYC), summing to 43 s.", "r²SCAN single point, 2 runs (12 atoms): 11 s (96 k-points, spin-polarised, light settings) and 16 s (288 k-points) on 16 vCPUs (AMD EPYC).", "r²SCAN relaxation, 4 runs (12 atoms): from 9 s (48 k-points, 5 steps) to 40 s (144 k-points, 11 steps) on 16 vCPUs (AMD EPYC), summing to 88 s.", "r²SCAN single point with band energies (12 atoms, 144 k-points, bands at 213 k-points): 34 s on 16 vCPUs (AMD EPYC).", "r²SCAN single point with density of states (12 atoms, 63 k-points, 504-point k-mesh for the density of states): 16 s on 16 vCPUs (AMD EPYC).", "r²SCAN+SOC single point with density of states (12 atoms, 63 k-points, 504-point k-mesh for the density of states): 56 s on 16 vCPUs (AMD EPYC).", "Together these used 63 vCPU-minutes."]}}